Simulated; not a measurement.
{"formula": "C3H5N3O2", "space_group": "Pna2_1", "property": "band gap", "method": {"name": "HSE06, without phonons or spin–orbit coupling, but for the values that name the coupling", "program": "dft", "known_error": "In our tests on crystals of molecules or rare-gas atoms, HSE06's gap was 2 to 4.6 eV narrower than our G₀W₀'s and 3.8 narrower than one measured band gap, though 0.3 above one edge of absorption."}, "notes": ["HSE06's band edges were sought on its k-mesh, at points where the ground state's bands lie at or near their edges, and where its own levels pointed to a narrower gap. So a place that symmetry doesn't fix is usually taken from those bands, and is only rough.", "Coordinates of k are in the reciprocal axes of the conventional cell."], "caution": "The crystal's structure or ground state is in some doubt; see the notes after the results.", "structure": {"cell": {"a": 18.895, "b": 6.703, "c": 3.646}, "sites": [["C", "4a", 0.096, 0.0594, 0], ["C", "4a", 0.1193, 0.583, 0.4339], ["C", "4a", 0.1859, 0.8998, 0.2848], ["H", "4a", 0.0204, 0.854, 0.2058], ["H", "4a", 0.074, 0.5726, 0.6179], ["H", "4a", 0.1117, 0.4813, 0.2036], ["H", "4a", 0.1673, 0.5423, 0.5817], ["H", "4a", 0.2009, 0.1805, 1.0248], ["O", "4a", 0.0616, 0.189, 0.8361], ["O", "4a", 0.2455, 0.866, 0.4082], ["N", "4a", 0.0722, 0.8778, 0.1142], ["N", "4a", 0.127, 0.7859, 0.3084], ["N", "4a", 0.1658, 0.069, 0.0966]], "relaxed_in": "r²SCAN+rVV10", "starting_structure": "a measured one from the Crystallography Open Database"}, "values": {"band_gap_eV": 5.85, "gap_type": "indirect", "valence_top_at": "zone-boundary point k = (0.5, 0.5, 0.5)", "conduction_bottom_at": "Γ", "least_direct_gap_eV": 6.05, "least_direct_gap_at": "near k = (0.43, 0.5, 0.47)", "band_gap_with_spin_orbit_eV": 5.85}, "ground_state": {"method": "r²SCAN+rVV10", "program": "dft", "energy_above_hull_meV_per_atom": 161, "band_gap_eV": 4.82, "magnetic_order": "none"}, "notes_on_the_results": {"notes": ["Spin–orbit coupling doesn't change the gap in r²SCAN on this structure, and so is taken not to change HSE06's.", "The remaining notes are on the crystal's structure and ground state.", "Its volume ends 8% smaller and its cell's c ends 6% shorter than in the measured structure from which it began. The calculation leaves out thermal and zero-point expansion.", "Another structure of this formula, a measured one (COD 4508921) in space group P-1, made of separate C₃H₃O₄ and C₃H₇N₆ groups, lies 101 meV per atom below the crystal."]}, "run_times": {"this_property": ["HSE06 single point with band energies (52 atoms, 15 k-points, bands at 8 k-points): 32 s on 16 vCPUs (AMD EPYC).", "r²SCAN single point (52 atoms, 20 k-points): 14 s on 4 vCPUs (AMD EPYC).", "r²SCAN single point (52 atoms, 100 k-points): 24 s on 16 vCPUs (Intel Xeon).", "r²SCAN single point with band energies, 3 runs (52 atoms, 20 k-points): from 10 s (bands at 26 k-points) to 18 s (bands at 44 k-points) on 16 vCPUs (AMD EPYC), summing to 41 s.", "r²SCAN+SOC single point with band energies (52 atoms, 20 k-points, with a search for the band edges over many further k-points): 2.5 min on 16 vCPUs (Intel Xeon).", "Together these used 66 vCPU-minutes.", "Of these, the runs added for a study of the band edges with spin–orbit coupling (methods run: r²SCAN, r²SCAN+SOC) used 58 vCPU-minutes.", "A calculation may also rest on runs that weren't added for it."]}}